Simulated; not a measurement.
{"formula": "NaPbErCl6", "space_group": "P-31c", "property": "effective masses", "method": {"name": "r²SCAN+rVV10 without spin–orbit coupling or phonons, as the bare bands' conductivity masses, averaged over each edge's carriers at 300 K", "program": "Our DFT code and BoltzTraP2 26.3.1", "known_error": "Without spin–orbit coupling, masses in compounds of Tl, Pb, Bi, Po or At can be far off, and in our tests on two lead chalcogenides were about four times the measured ones or more."}, "notes": ["A carrier's mass is the harmonic mean over directions.", "The distance to the next band is the least at one k-point, among the states within 0.1 eV of the edge.", "Spin–orbit coupling on its heavy atoms can change the masses markedly.", "Real 4f levels, which are left out, can lie within the gap, and then take the place of a band edge.", "The remaining notes are on the crystal's structure and ground state.", "Er is calculated as trivalent, with its 4f electrons held in the core, so their moment and levels are left out. Its PAW file is pslibrary's, regenerated with an added f projector that was set by agreement with VASP.", "The gap in r²SCAN+rVV10 is usually too narrow, but the 4f levels that are left out, above all Pr's and Tb's, can really lie inside a wide gap, and make the real one narrower still.", "With spin–orbit coupling a gap in r²SCAN+rVV10 is usually too narrow, so it needn't be nearer the real one than the gap without.", "The ground state's values with spin–orbit coupling are our DFT code's without it, plus the changes that VASP finds in r²SCAN, since our DFT code can't add it with our PAW files that hold 4f electrons in the core."], "caution": "The crystal's structure or ground state is in some doubt; see the notes after the results.", "values": {"electron_mass_mₑ": 1.3, "electron_masses_by_direction_mₑ": {"in the ab plane": 1.7, "along c": 0.92}, "electron_density_of_states_mass_mₑ": 2.5, "effective_density_of_conduction_states_at_300_K_per_cm3": 1e+20, "conduction_bottom_at": "M", "distance_to_the_next_conduction_band_eV": 0.12, "hole_mass_mₑ": 0.82, "hole_masses_by_direction_mₑ": {"in the ab plane": 0.82, "along c": 0.81}, "hole_density_of_states_mass_mₑ": 0.77, "effective_density_of_valence_states_at_300_K_per_cm3": 1.7e+19, "valence_top_at": "Γ", "distance_to_the_next_valence_band_eV": 0.44}, "structure": {"cell": {"a": 6.87, "c": 12.235}, "sites": [["Na", "2c", "1/3", "2/3", 0.25], ["Pb", "2b", 0, 0, 0], ["Er", "2d", "2/3", "1/3", 0.25], ["Cl", "12i", 0.0151, 0.3604, 0.6288]], "relaxed_in": "r²SCAN+rVV10", "starting_structure": "a calculated one from the Alexandria database"}, "ground_state": {"method": "r²SCAN+rVV10", "program": "our DFT code", "energy_above_hull_meV_per_atom": 21, "magnetic_order_without_4f_moments": "none"}, "notes_on_the_results": {"notes": ["The remaining notes are on the crystal's structure and ground state.", "The ground state's band edges weren't searched for again with spin–orbit coupling, so its gap with that may be too wide."]}, "run_times": {"this_property": ["Our DFT code, r²SCAN+rVV10 single point with band energies, 5 runs (18 atoms, 32 k-points): from 9 s (bands at 24 k-points) to 50 s (bands at 320 k-points) on 16 vCPUs (Intel Xeon), summing to 2.3 min.", "Our DFT code, r²SCAN+rVV10 single point with band energies (18 atoms, 32 k-points, bands at 3 k-points): 7 s on 4 vCPUs (AMD EPYC).", "BoltzTraP2, band interpolation and Boltzmann transport (18 atoms, 6 bands, 315 irreducible k-points): 18 s on 4 vCPUs (AMD EPYC).", "Together these used 39 vCPU-minutes."]}}